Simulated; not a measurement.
{"formula": "CoGaRhS4", "space_group": "P4_122", "property": "band gap", "method": {"name": "HSE06, without phonons or spin–orbit coupling", "program": "dft", "known_error": "In our tests on 44 magnetic insulators of 3d metals, HSE06 missed the measured gap, mostly an edge of absorption, by 0.7 eV on average, and was usually too wide."}, "notes": ["The least direct gap is taken within one spin.", "HSE06 can open a false gap in a magnetic chalcogenide, pnictide or intermetallic compound of V, Cr, Fe, Co or Ni that is really a metal, or make a real gap far too wide: in one of our tests three times the measured one.", "The remaining notes are on the crystal's structure and ground state.", "Without a U, r²SCAN can turn an insulating sulfide or selenide with moments into a metal, as r²SCAN did GaV₄S₈ in our tests, though most such metals had no gap in HSE06 either.", "r²SCAN can give a metal moments that are too large, or that the real one lacks, and can choose the wrong order."], "values": {"band_gap_eV": 0.73, "gap_type": "indirect", "valence_top_at": "R", "conduction_bottom_at": "M", "least_direct_gap_eV": 0.81, "least_direct_gap_at": "A"}, "structure": {"cell": {"a": 6.936, "c": 9.875}, "sites": [["Co", "4a", 0, 0.2473, 0], ["Ga", "4c", 0.2501, 0.2501, 0.375], ["Rh", "4b", 0.5, 0.2457, 0], ["S", "8d", 0.0199, 0.244, 0.7645], ["S", "8d", 0.2441, 0.4721, 0.9895]], "relaxed_in": "r²SCAN", "starting_structure": "a calculated one from the Open Quantum Materials Database"}, "ground_state": {"method": "r²SCAN", "program": "dft", "energy_above_hull_meV_per_atom": 58, "band_gap_eV": 0.0, "magnetic_order": "ferromagnetic"}, "notes_on_the_results": {"notes": ["Both edges belong to the majority spin.", "The structure was relaxed as a metal's, since r²SCAN leaves it no gap."]}, "run_times": {"this_property": ["HSE06 single point with band energies, 3 runs (28 atoms, 32 k-points, spin-polarised): from 2.4 min (bands at 3 k-points) to 3.5 min (bands at 7 k-points) on 32 vCPUs (AMD EPYC), summing to 8.5 min.", "PBEsol+U single point, 6 runs (28 atoms, 8 k-points, spin-polarised): 12 to 46 s each on 4 vCPUs, summing to 2.5 min.", "PBEsol+U search for the lowest filling of the orbitals (28 atoms, 8 k-points, spin-polarised, light settings): 13 min on 4 vCPUs (Intel Xeon).", "Together these used 5.6 vCPU-hours."]}}